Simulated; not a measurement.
{"material": "amorphous Ge₃₈In₁₉Se₄₃", "nominal_atomic_percent": {"Ge": 38.0, "In": 19.0, "Se": 43.0}, "how_its_cells_were_made": "A learned potential (a NEP) cooled 6 melts of about 100 atoms (starting temperature 1200 K) at 0.7 K/ps, under 0.3 GPa, and another, PET-MAD, annealed them. VASP, in r²SCAN+rVV10 without spin, then relaxed each glass's atoms and volume at 0 K. The melts were cooled under a load, which was chosen to bring six trial glasses near their measured densities. So fast a quench leaves more disorder than a real glass has, and the composition may really crystallise or unmix.", "cell": "Number 6 of 6. One cell's values scatter about the glass's.", "atoms_in_the_cell": {"Ge": 39, "In": 20, "Se": 44}, "structure": {"method": "A learned potential's quench, last relaxed in r²SCAN+rVV10 by our DFT code.", "cubic_cell_side_angstrom": 13.935, "positions_angstrom": {"Ge": [[13.76, 7.41, 6.19], [9.07, 4.72, 1.63], [10.37, 4.56, 12.03], [1.68, 4.73, 13.58], [5.71, 13.6, 0.76], [0.01, 6.42, 12.9], [6.01, 3.41, 8.79], [6.5, 3.14, 11.35], [2.97, 2.14, 4.31], [7.88, 5.01, 8.48], [1.96, 13.49, 13.18], [3.02, 1.61, 7.83], [3.53, 4.78, 1.26], [3.36, 13.8, 6.06], [2.89, 2.48, 1.79], [7.02, 0.62, 11.45], [1.86, 5.75, 9.77], [7.98, 13.12, 13.45], [9.34, 8.86, 6.68], [13.08, 6.98, 2.7], [4.19, 2.37, 11.82], [3.67, 0.69, 10.05], [0.72, 8.42, 4.04], [5.69, 5.74, 0.79], [9.31, 3.47, 3.76], [2.93, 11.27, 13.1], [3.75, 1.07, 13.89], [10.93, 11.91, 9.15], [4.41, 7.8, 3.43], [1.71, 13.23, 10.69], [3.86, 3.95, 7.42], [13.53, 13.54, 9.35], [7.6, 6.75, 10.15], [8.35, 8.88, 8.98], [12.32, 5.73, 11.2], [8.4, 6.0, 12.35], [10.0, 1.03, 3.8], [5.34, 13.53, 4.44], [7.35, 4.2, 13.78]], "In": [[10.71, 10.87, 3.93], [0.86, 11.9, 7.5], [6.98, 3.41, 5.0], [2.85, 10.48, 4.37], [13.7, 9.0, 9.97], [11.93, 13.93, 0.37], [6.86, 9.66, 5.07], [13.77, 10.71, 1.21], [5.53, 7.41, 7.47], [1.82, 5.63, 6.57], [5.27, 9.51, 10.87], [8.86, 7.34, 2.04], [10.39, 1.97, 11.84], [5.42, 9.62, 1.43], [9.42, 1.82, 7.86], [13.5, 1.4, 5.7], [12.91, 4.21, 2.82], [10.72, 9.7, 12.22], [8.41, 12.74, 2.78], [11.07, 6.86, 6.22]], "Se": [[13.49, 10.6, 3.83], [0.88, 3.53, 4.79], [0.62, 2.93, 0.88], [7.87, 9.81, 2.34], [5.63, 13.27, 9.94], [4.5, 12.21, 2.55], [8.85, 8.16, 13.36], [5.35, 11.38, 13.3], [6.11, 1.4, 3.07], [7.5, 6.07, 6.34], [6.9, 1.74, 7.09], [12.23, 1.37, 2.88], [11.15, 4.38, 0.47], [7.21, 12.48, 5.43], [6.27, 9.83, 8.18], [10.97, 7.95, 3.57], [9.39, 1.1, 0.24], [12.72, 11.13, 11.04], [12.77, 7.9, 0.43], [0.92, 9.05, 7.69], [2.12, 9.58, 0.58], [2.09, 3.66, 11.43], [2.52, 6.37, 2.7], [3.51, 11.62, 7.14], [3.62, 7.71, 5.8], [5.19, 6.53, 9.94], [10.13, 4.22, 8.49], [13.5, 4.97, 9.32], [0.56, 13.29, 1.15], [11.18, 4.37, 5.01], [9.17, 0.42, 10.12], [1.17, 13.3, 5.03], [0.59, 1.72, 8.2], [8.95, 10.73, 10.43], [4.42, 4.08, 5.0], [11.01, 0.55, 6.16], [2.55, 10.91, 10.73], [5.08, 7.72, 13.57], [1.53, 7.64, 11.48], [6.27, 6.25, 3.09], [11.08, 10.54, 7.06], [11.21, 11.25, 0.56], [12.77, 1.12, 12.12], [11.4, 7.75, 10.3]]}}, "density": {"method": "The volume that VASP's r²SCAN+rVV10 gave after the learned potential's quench.", "known_error": "It was about 4% under the measured density in 32 chalcogenide glasses and films.", "g_per_cm3": 5.28}, "thermal_conductivity": {"method": "Calculated by the harmonic theory of Allen and Feldman, in r²SCAN+rVV10 without spin, by our plane-wave PAW DFT code. That relaxed the cell's atoms again at its volume, to 0.003 eV/Å, and found its force constants by perturbation theory, at 300 eV and Γ. They were interpolated to 4×4×4 wavevectors. The long-ranged forces of the Born charges are left out in this cell, and the levels there are smeared by 0.05 eV. A mode's diffusivity sums its couplings to the others by the heat flux, and we gave that sum's delta function a Gaussian's standard deviation of 0.4 meV, which is four spacings of the lower half of the modes. The modes have Bose–Einstein statistics, and the structure is frozen at every temperature. Anharmonicity, the long free paths of sound waves, any electrons' heat and a film's interfaces are left out.", "known_error": "It usually reads low, and it failed its check on changes. For about 35 chalcogenide glasses and films at room temperature, it gave a median of about 0.75 of the measured value, and 0.6 to 1.15 for eight in ten. Most bulk selenides read about 0.7, as did Ge₂Sb₂Te₅, the best-measured film, while one laboratory's films and two Te-rich glasses mostly read high. It followed the changes among bulk Ge–Ga–Se glasses, but among like tellurides it did worse than assuming none. Other temperatures are unchecked, and many such glasses soften or crystallise below 600 K.", "at_300_k_w_per_m_k": 0.21, "along_x_y_and_z_at_300_k_w_per_m_k": [0.216, 0.198, 0.217], "by_temperature_w_per_m_k": {"100 K": 0.187, "150 K": 0.2, "200 K": 0.206, "250 K": 0.209, "300 K": 0.21, "400 K": 0.212, "500 K": 0.213, "600 K": 0.213}, "notes_on_the_results": {"cautions": ["Its response to a field was very uneven, or off by over 10% by the program's estimate, so it was run again without the field."]}}, "run_times": ["r²SCAN+rVV10 relaxation, perturbation theory with a field and Allen–Feldman sums in our DFT code (103 atoms): 949 s on 16 vCPUs (AMD EPYC).", "r²SCAN+rVV10 relaxation, perturbation theory and Allen–Feldman sums in our DFT code (103 atoms): 901 s on 16 vCPUs (AMD EPYC)."]}